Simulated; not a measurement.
{"formula": "GaIrS", "space_group": "Pmn2_1", "property": "band gap", "method": {"name": "HSE06, without phonons or spin–orbit coupling, but for the values that name the coupling", "program": "dft", "known_error": "In our tests on nine compounds of Pd, Pt or Ir without moments, none an oxide, fluoride or chloride, HSE06 missed the measured gap by 0.3 eV on average, either way."}, "notes": ["In our tests on eight semiconductors of Ru or Ir, HSE06's gaps were 0.3 eV wider than measured on average, and r²SCAN's were the nearer in six.", "HSE06's band edges were sought on its k-mesh, at points where the ground state's bands lie at or near their edges, and where its own levels pointed to a narrower gap. So a place that symmetry doesn't fix is usually taken from those bands, and is only rough.", "The change that spin–orbit coupling makes to the gap is from HSE06 made self-consistent with it.", "Coordinates of k are in the reciprocal axes of the conventional cell."], "values": {"band_gap_eV": 1.26, "gap_type": "indirect", "valence_top_at": "zone-boundary point k = (0.5, 0, 0.5)", "conduction_bottom_at": "near k = (0.19, 0, 0)", "least_direct_gap_eV": 1.56, "least_direct_gap_at": "near k = (0.26, 0.02, 0.41)", "band_gap_with_spin_orbit_eV": 1.08, "least_direct_gap_with_spin_orbit_eV": 1.26}, "structure": {"cell": {"a": 2.924, "b": 5.437, "c": 6.151}, "sites": [["Ga", "2a", 0, 0.0778, 0], ["Ir", "2a", 0, 0.2789, 0.3561], ["S", "2a", 0, 0.4225, 0.7376]], "relaxed_in": "r²SCAN", "starting_structure": "a calculated one from the Alexandria database"}, "ground_state": {"method": "r²SCAN", "program": "dft", "energy_above_hull_meV_per_atom": 64, "band_gap_eV": 0.85, "band_gap_with_spin_orbit_eV": 0.69, "magnetic_order": "none"}, "run_times": {"this_property": ["HSE06 single point with band energies, 2 runs (6 atoms): 13 s (54 k-points, bands at 5 k-points) and 35 s (225 k-points, bands at 11 k-points) on 16 vCPUs (AMD EPYC).", "HSE06 single point (6 atoms, 225 k-points): 46 s on 16 vCPUs (AMD EPYC).", "HSE06+SOC single point with band energies (6 atoms, 54 k-points, bands at 5 k-points): 79 s on 16 vCPUs (AMD EPYC).", "Together these used 46 vCPU-minutes."]}}